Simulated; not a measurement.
{"formula": "C30H34O2", "space_group": "P-1", "property": "orbital make-up of the electronic states", "method": {"name": "r²SCAN+rVV10, with Löwdin's projections of the states", "program": "our DFT code", "known_error": "In our tests on 61 crystals, our DFT code and VASP agreed within 0.05 eV on a centre and 1 point on a share nine times in ten, but another choice of orbitals often changes a share by 10 to 60% of itself, and typically moves a centre by 0.1 eV, or by 0.3 for an early metal's d and 0.7 for a metal's p."}, "notes": ["Our DFT code projects the states on free atoms' orbitals, made orthogonal by Löwdin's method, and our own script averages over energy, so counts and shares are approximate.", "A shell's centre is the mean energy of the middle 80% of its filled states, over all its element's atoms, and its marks are the means around their 10% and 90% points. Its count includes its share of the bonds, so a formally empty shell has one too.", "What a shell has below the lowest energy that is counted, as in the 2s bands of N, O and F, is left out, so its count can be short.", "Energies are from the valence-band top, and states are counted down to −12 eV. A shell may have gaps between its marks, so its centre is a mean and needn't be a level. Weight in a distant band can pull a mark far out, and the centre too.", "The shares of the highest filled and the lowest empty state are means over any states that are degenerate with them. Those within 0.3 eV can differ, since a flatter band nearby can outweigh that state.", "The rest of the states lies in shells that aren't named, such as most elements' outer s, or in no orbital, as between the atoms.", "The remaining notes are on the crystal's structure and ground state.", "In a crystal of molecules, the gap in r²SCAN+rVV10 was typically 35 to 45% narrower than by G₀W₀ in our tests."], "structure": {"cell": {"a": 8.34, "b": 8.383, "c": 8.751, "alpha": 69.19, "beta": 85.93, "gamma": 76.72}, "sites": [["C", "2i", 0.0018, 0.2034, 0.0767], ["C", "2i", 0.0425, 0.8632, 0.4368], ["C", "2i", 0.083, 0.7189, 0.3675], ["C", "2i", 0.0979, 0.1249, 0.4662], ["C", "2i", 0.1382, 0.9889, 0.403], ["C", "2i", 0.1752, 0.23, 0.0476], ["C", "2i", 0.2028, 0.3666, 0.9082], ["C", "2i", 0.2038, 0.2565, 0.4329], ["C", "2i", 0.2914, 0.9744, 0.3027], ["C", "2i", 0.3106, 0.1204, 0.1497], ["C", "2i", 0.3591, 0.3999, 0.8657], ["C", "2i", 0.387, 0.5417, 0.7116], ["C", "2i", 0.3799, 0.9519, 0.7878], ["C", "2i", 0.4704, 0.1527, 0.1084], ["C", "2i", 0.4903, 0.2921, 0.9688], ["H", "2i", 0.0042, 0.9321, 0.8993], ["H", "2i", 0.0172, 0.271, 0.712], ["H", "2i", 0.0538, 0.7635, 0.8187], ["H", "2i", 0.0751, 0.7134, 0.0303], ["H", "2i", 0.097, 0.5916, 0.4653], ["H", "2i", 0.0983, 0.4497, 0.8298], ["H", "2i", 0.1968, 0.7186, 0.2988], ["H", "2i", 0.1552, 0.3758, 0.3299], ["H", "2i", 0.2107, 0.2947, 0.5386], ["H", "2i", 0.2793, 0.6494, 0.6733], ["H", "2i", 0.2792, 0.8842, 0.827], ["H", "2i", 0.3298, 0.2062, 0.4033], ["H", "2i", 0.342, 0.0819, 0.7964], ["H", "2i", 0.3872, 0.6823, 0.0603], ["H", "2i", 0.4023, 0.9713, 0.6587], ["H", "2i", 0.4155, 0.4895, 0.6122], ["H", "2i", 0.4914, 0.5946, 0.724], ["O", "2i", 0.4012, 0.8429, 0.3542]], "relaxed_in": "r²SCAN+rVV10", "starting_structure": "a measured one from the Crystallography Open Database"}, "values": {"filled_shells": {"C 2p": {"electrons_per_atom": 2.9, "centre_eV": -4.47, "lower_mark_eV": -8.5, "upper_mark_eV": -1.1}, "H 1s": {"electrons_per_atom": 0.7, "centre_eV": -4.81, "lower_mark_eV": -9.3, "upper_mark_eV": -2.6}, "O 2p": {"electrons_per_atom": 4.6, "centre_eV": -3.16, "lower_mark_eV": -6.4, "upper_mark_eV": -0.1}}, "shares_within_0.3_eV_of_the_valence_band_top_percent": {"C 2p": 59, "O 2p": 34, "H 1s": 5, "the rest": 2}, "shares_within_0.3_eV_of_the_conduction_band_bottom_percent": {"C 2p": 69, "O 2p": 22, "H 1s": 4, "the rest": 5}, "shares_of_the_highest_filled_state_percent": {"O 2p": 51, "C 2p": 43, "H 1s": 3, "the rest": 3}, "shares_of_the_lowest_empty_state_percent": {"C 2p": 69, "O 2p": 22, "H 1s": 4, "the rest": 5}}, "ground_state": {"method": "r²SCAN+rVV10", "program": "our DFT code", "energy_above_hull_meV_per_atom": 123, "magnetic_order": "none"}, "notes_on_the_results": {"notes": ["The remaining notes are on the crystal's structure and ground state.", "Its volume ends 8% smaller than in the measured structure from which it began. The calculation leaves out thermal and zero-point expansion."]}, "run_times": {"this_property": ["Our DFT code, r²SCAN+rVV10 single point with density of states (66 atoms, 36 k-points, 392-point k-mesh for the density of states): 1.8 min on 16 vCPUs (AMD EPYC)."]}}